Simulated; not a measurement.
{"property": "capture of carriers at a defect's level", "host": "crystalline InGaZnO₄, with Ga and Zn ordered in rows", "formula": "InGaZnO4", "space_group": "P2/m", "defect": "F on a site of O next to an interstitial F", "symbol": "F_O–F_i", "level": "(+1/0)", "lies_on": "site 1 of O's 4 kinds (2 Ga and 2 Zn at a mean 1.99 Å in the crystal)", "series": ["Capture at the levels of F_O–F_i in crystalline InGaZnO₄, with Ga and Zn ordered in rows", "Capture at the (+1/0) level of F_O in crystalline InGaZnO₄, with Ga and Zn ordered in rows, alone and with a neighbouring defect", "Capture at the (+1/0) level of F_i in crystalline InGaZnO₄, with Ga and Zn ordered in rows, alone and with a neighbouring defect"], "method": "Every value is calculated by DFT, and not measured, in our plane-wave PAW DFT code. Each is under its method's name: the screened hybrid HSE06; DD-r²SCAN, which is r²SCAN with a share of 1/ε∞ = 0.247 of unscreened exact exchange; the middle-range hybrid HISS; or plain r²SCAN, whose gap is too narrow. The cell has 168 sites, on r²SCAN's lattice, with one mean-value k-point and smooth cutoffs centred on 510 eV (HSE06 and HISS) and 570 eV (DD-r²SCAN and r²SCAN). Each charge's start came from a search of many sites, shapes and spins in r²SCAN and HSE06, on an earlier build. HSE06 relaxed those starts. To find two states that a downhill path joins, one charge's structure is then given the other charge and relaxed. Each method relaxed both states at those spins, and followed each along the line through the minima, with closed shells kept unpolarised. Lower electronic states were searched for at both minima's structures, and not at the other points. The points take a looser SCF tolerance than the default, which moved a test's energy by under 0.2 meV. Where the carrier leaves its orbital on the defect, the difference of the two curves is extended as a straight line. Levels have Kumagai and Oba's correction (Phys. Rev. B 89, 195205), and count from that method's own band edges. The ions beyond the cell are added, as a second vibration that a point charge displaces, to the relaxation energies, Huang–Rhys factors, light, barriers and cross-sections. Cross-sections follow Alkauskas, Yan and Van de Walle (Phys. Rev. B 90, 075202), on each method's anharmonic curves. All take HSE06's electron–phonon coupling with the bands within 26 meV of the edge, uncorrected for the cell's charge, and a point charge's Sommerfeld factor at HSE06's harmonic mean mass. That analysis is by our own code. There is no spin–orbit coupling, dispersion term, vibrational entropy or narrowing of the gap by vibrations.", "lab_check": {"result": "This kind missed most of the marks that were set before it was compared with measurements. Only its levels passed. The figures are HSE06's, mostly for Si, Ge and GaN, and no gate oxide or silicon nitride was checked.", "levels": "Passed in HSE06 and DD-r²SCAN, and missed in the other two. 55 of 57 were found, and missed by 0.13 eV on average (10% of the gap), and by up to 0.67. DD-r²SCAN's missed by 0.13, HISS's by 0.18 and r²SCAN's by 0.28. Differences within a host missed by 0.14 eV, which is 90% of their mean size, though those over 0.2 eV had the right sign in 93% of pairs. The only three in oxides (Ga₂O₃ and ZnO) were all about 0.4 eV too shallow (34 to 71% of their depth). HSE06's gaps of GaN and AlN are 8% too narrow, and the other hybrids' 5 to 16% too wide. Oxides' gaps may be further off.", "relaxation_energies": "Missed. 20 were too large by 0.17 eV on average (53% of the measured mean), as an offset and not a factor, and the other hybrids' were larger still. In GaN about 0.07 eV of that comes from how the measured ones are defined. Changes within a host were good to 28%, and those over 0.1 eV had the right sign in 96% of pairs. Ten phonon energies were 37% too low, largely as they leave out the ions beyond the cell.", "light": "Missed. All 16 energies were too low, by 0.45 eV on average (17%; DD-r²SCAN's missed by 12% and HISS's by 11%) and by up to 1.3 in ZnO, though changes over 0.2 eV within a host all had the right sign. Ten widths in GaN were within 11% on average, but their order was unreliable.", "cross_sections": "Missed badly. 30 of 44 got a value. The 16 that release under three times their relaxation energy were off by a median factor of 10, and by up to 10⁵. The other 14 were off by a median factor of about 6,000, and by up to 10¹⁰ or more, nearly all too low, as were all 7 at attractive centres.", "barriers": "Missed. The cross-sections' own had a value for only 11, which missed by 0.02 eV on average, or as much as their size. Of the 16 classical barriers on the curves, 8 were under 0.1 eV, and the rest were 0.12 to 2.3 eV. So a high barrier or a small cross-section here doesn't show that the real capture is slow."}, "known_error": "A random sample, of 69 levels of 25 defects, was repeated in HSE06 in a cell about twice as large, at one k-point. In gaps over 2 eV the levels moved by 0.3% of the gap on average, the relaxation energies by 1.5% of their mean and the barriers by 5% of theirs. In narrower gaps those were 1.3%, 7% and 27%, the last mostly in a few cases. Cross-sections typically moved under twofold, but at worst by over 10⁵ (in Ge). By the later, fuller set of those repeats, about one in nine distances between the minima, and one in seven Huang–Rhys factors, moved by 10% or more. Searching 26 crossings in all coordinates changed their barriers by about 20% of their mean, and lowered 5 by over 0.1 eV. In a small cell, VASP's HSE06 repeated 172 sums of the two relaxation energies to 0.3% of their mean in the wider gaps, and to 0.5% in the narrower. In one more it ended in another electronic state, and was 55% higher. A barrier that rests on an extended curve is rough. Searching 61 defects again, with three times the random moves, found a lower state at 7 of their 183 stable charges (4%).", "definitions": "Q is the mass-weighted distance along the straight line from the higher charge's minimum (x = 0) to the lower's (x = 1). A charge's relaxation energy is its energy at the other's structure above its own minimum. Its phonon energy is from the cell's curvature along Q about that minimum, and its Huang–Rhys factor counts the phonons in its relaxation. A barrier on the curves is the least classical energy at which the two states meet, with the carrier at its band's edge. Tunnelling or a crossing off the line can make a real activation energy far lower, and a repulsive centre's field adds to it. Marcus's is (released − λ)²/4λ, for the mean relaxation energy λ, where the two are within twofold. A capture is inverted if it releases more than the final charge's relaxation energy. Light's energies are vertical ones, between the level and that band's edge. They're given where they lie in the gap and both charges keep the carrier on the defect, and don't show that it glows. A width is at half height, for a Gaussian. It takes one vibration along the line for all those in the cell, and so is narrower than they would give wherever soft and stiff ones both take part. A cross-section is for direct capture by many phonons alone, into one final structure, and is the coefficient over √(3kT/m), with the density-of-states mass. It leaves out capture through excited or hydrogen-like states, other vibrations, Auger capture and light, so a real one can be far larger. The carrier is taken to be in its band, though many oxides trap holes by themselves. A host's atom between the sites, with an empty site beside it, has sometimes just swung aside by about 1 Å, with its bonds whole. A small v is a vacancy.", "notes_with_values_in_HSE06_unless_they_name_another_method": ["Some of these results are doubtful; see the notes after them."], "band_gap_eV": {"HSE06": 3.02, "DD-r²SCAN": 4.08, "HISS": 4.04, "r²SCAN": 1.79}, "level_above_valence_band_eV": {"HSE06": 0.5, "DD-r²SCAN": 1.07, "HISS": 0.91, "r²SCAN": -0.13}, "distance_between_the_minima_u½Å": {"HSE06": 3.96, "DD-r²SCAN": 4.03, "HISS": 4.14, "r²SCAN": 1.69}, "longest_move_of_an_atom_Å": {"HSE06": 0.4, "DD-r²SCAN": 0.42, "HISS": 0.4, "r²SCAN": 0.23}, "part_of_each_relaxation_energy_from_ions_beyond_the_cell_eV": 0.26, "states": [{"charge": 1, "net_spin_μB": 1, "structure_in_HSE06": "One F lies between the sites, with 1 Ga at 1.90 Å, 2 Zn at 1.95 to 2.07 Å, 1 F at 2.28 Å and 2 O at 2.33 Å. One F lies 0.39 Å from a 4-fold site of O, with 1 Ga at 1.83 Å, 2 Zn at 2.23 to 2.34 Å and 1 F at 2.28 Å. Those two atoms are 2.28 Å apart.", "relaxation_is_a_rough_one_from_an_extended_curve_in": "HSE06, DD-r²SCAN and r²SCAN", "relaxation_energy_eV": {"HSE06": 1.0, "DD-r²SCAN": 1.18, "HISS": 1.23, "r²SCAN": 0.32}, "phonon_energy_meV": {"HSE06": 22, "DD-r²SCAN": 23, "HISS": 24, "r²SCAN": 12}, "Huang_Rhys_factor": {"HSE06": 37.0, "DD-r²SCAN": 44.0, "HISS": 45.0, "r²SCAN": 8.5}}, {"charge": 0, "net_spin_μB": 0, "structure_in_HSE06": "One F lies between the sites, with 2 Zn at 1.98 Å, 1 Ga at 1.99 Å, 1 F at 2.21 Å and 2 O at 2.28 Å. One F lies 0.47 Å from a 4-fold site of O, with 1 Ga at 1.80 Å, 1 F at 2.21 Å and 1 Zn at 2.29 Å. Those two atoms are 2.21 Å apart.", "relaxation_energy_eV": {"HSE06": 1.59, "DD-r²SCAN": 1.74, "HISS": 1.85, "r²SCAN": 0.38}, "phonon_energy_meV": {"HSE06": 31, "DD-r²SCAN": 34, "HISS": 34, "r²SCAN": 19}, "Huang_Rhys_factor": {"HSE06": 46.0, "DD-r²SCAN": 48.0, "HISS": 50.0, "r²SCAN": 10.0}}], "electron_capture": {"reaction": "F_O–F_i(+1) + e⁻ → F_O–F_i(0)", "centre": "attractive", "energy_released_eV": {"HSE06": 2.52, "DD-r²SCAN": 3.01, "HISS": 3.13, "r²SCAN": 1.93}, "barrier_rests_on_an_extended_curve_in": "r²SCAN", "Marcus's_barrier_eV": {"HSE06": 0.29, "DD-r²SCAN": 0.42, "HISS": 0.41, "r²SCAN": 1.77}, "emitted_light_eV": {"HSE06": 0.93, "DD-r²SCAN": 1.28, "HISS": 1.29, "r²SCAN": 1.54}, "its_width_at_0_K_eV": {"HSE06": 0.55, "DD-r²SCAN": 0.57, "HISS": 0.58, "r²SCAN": 0.35}, "doubts_on_the_cross_section": "An attractive centre often captures much faster through its hydrogen-like states.", "direct_multiphonon_cross_section_at_300_K_cm²": {"HSE06": 2.6e-17, "DD-r²SCAN": 2.1e-18, "HISS": 2.1e-18}, "its_range_among_the_hybrids_in_decades": 1.1, "in_HSE06": {"coupling_eV_per_u½Å": 0.013, "coupling_taken_at": "F_O–F_i(+1)", "Sommerfeld_factor_at_300_K": 6.9, "coefficient_at_300_K_cm³_per_s": 6e-10, "cross_section_cm²": {"150 K": 8.3e-18, "450 K": 4.7e-17}, "its_activation_energy_near_300_K_eV": 0.04}}, "hole_capture": {"reaction": "F_O–F_i(0) + h⁺ → F_O–F_i(+1)", "centre": "neutral", "energy_released_eV": {"HSE06": 0.5, "DD-r²SCAN": 1.07, "HISS": 0.91, "r²SCAN": -0.13}, "barrier_rests_on_an_extended_curve_in": "HSE06, DD-r²SCAN and r²SCAN", "barrier_on_the_curves_eV": {"HSE06": 0.09, "DD-r²SCAN": 0.0, "HISS": 0.04}, "Marcus's_barrier_eV": {"HSE06": 0.12, "DD-r²SCAN": 0.03, "HISS": 0.06, "r²SCAN": 0.17}, "absorbed_light_that_frees_the_carrier_eV": {"HSE06": 2.09, "DD-r²SCAN": 2.8, "HISS": 2.76, "r²SCAN": 0.25}, "doubts_on_the_cross_section": "A value over 2.1e-14 cm² passes what s-wave scattering allows at 300 K, so it only shows that the capture is very fast.", "direct_multiphonon_cross_section_at_300_K_cm²": {"HSE06": 9.5e-16, "DD-r²SCAN": 2.3e-14, "HISS": 8.4e-15}, "its_range_among_the_hybrids_in_decades": 1.4, "in_HSE06": {"coupling_eV_per_u½Å": 0.02, "coupling_taken_at": "F_O–F_i(+1)", "Sommerfeld_factor_at_300_K": 1.0, "coefficient_at_300_K_cm³_per_s": 7.7e-09, "cross_section_cm²": {"150 K": 3.4e-16, "450 K": 1.6e-15}, "its_activation_energy_near_300_K_eV": 0.04}}, "agreement_between_methods": {"the_level_lies": {"in the gap's lower half": "HSE06, DD-r²SCAN and HISS", "outside the gap": "r²SCAN"}, "the_lower_barrier_on_the_curves_is": {"neither, within 0.05 eV or both too high": "HSE06", "the hole's": "DD-r²SCAN, HISS and r²SCAN"}, "the_electron's_capture_is": {"inverted": "HSE06, DD-r²SCAN, HISS and r²SCAN"}, "the_hole's_capture_is": {"not inverted": "HSE06, DD-r²SCAN, HISS and r²SCAN"}, "range_of_λ_among_the_hybrids_as_percent_of_its_mean": 17}, "atoms_in_HSE06": {"orbital_that_takes_the_carrier": "By Löwdin's projections at x = 0.5 and one k-point, which can make like atoms differ, it has 40% on O2 (mostly p) and 36% on O8 (mostly p), and 6% on the half of the atoms that is furthest from the defect.", "bonds_and_near_distances_that_change_most_Å_from_+1_to_0": ["Ga2–O2 2.448 → 1.967", "O2–O8 2.30 → 2.64", "Ga4–O8 2.524 → 2.279", "Zn3–O2 2.128 → 2.275", "Zn2–F1 2.074 → 1.983", "Ga2–F1 1.902 → 1.992", "Zn1–O2 2.111 → 2.021"], "columns": "atom | place at x = 0, in Å from the defect's middle | move to x = 1, in Å | moments at x = 0 and 1, in μB | Bader charges likewise", "nearest_atoms": ["F1 | 0.94 0.64 -0.03 | -0.08 -0.18 -0.32 | 0.02 0.00 | -0.78 -0.79", "F2 | -0.94 -0.64 0.03 | -0.04 -0.04 0.07 | 0.00 0.00 | -0.81 -0.81", "Ga1 | -2.54 -1.53 0.09 | -0.02 -0.02 0.02 | 0.00 0.00 | 2.03 2.03", "Ga2 | 2.71 1.33 0.02 | -0.15 0.10 -0.01 | 0.00 0.00 | 2.04 2.05", "Zn1 | -0.70 1.69 0.10 | 0.08 -0.01 0.02 | 0.01 0.00 | 1.42 1.40", "Zn2 | 1.14 -1.42 0.12 | 0.04 -0.02 0.01 | 0.00 0.00 | 1.42 1.41", "O1 | 2.93 -0.56 -0.18 | 0.00 0.06 0.01 | 0.00 0.00 | -1.34 -1.34", "O2 | 0.92 2.93 -0.44 | 0.17 -0.21 0.29 | 0.46 0.00 | -1.05 -1.34", "O3 | -2.29 -1.38 -2.04 | 0.02 0.01 0.00 | 0.00 0.00 | -1.33 -1.33", "Ga3 | -0.74 -0.49 -2.56 | 0.02 0.03 0.02 | 0.00 0.00 | 1.97 1.98", "O4 | -2.43 -1.46 2.01 | -0.03 -0.02 0.02 | 0.00 0.00 | -1.33 -1.33", "O5 | 2.62 1.50 1.95 | -0.02 -0.04 0.03 | 0.00 0.00 | -1.32 -1.33", "O6 | 2.66 1.45 -2.03 | -0.01 0.03 -0.06 | 0.00 0.00 | -1.33 -1.33", "O7 | -0.66 1.52 2.06 | 0.00 -0.04 0.01 | 0.01 0.00 | -1.30 -1.30", "Zn3 | 0.94 2.33 -2.48 | 0.01 0.13 0.08 | 0.01 0.00 | 1.38 1.36", "Ga4 | 0.97 4.60 0.25 | 0.04 -0.10 -0.14 | 0.00 0.00 | 1.96 1.98", "O8 | 1.01 4.33 -2.26 | 0.00 0.09 0.10 | 0.43 0.00 | -1.07 -1.34"]}, "curves_in_HSE06": {"columns": "x | Q in u½Å | the cell's energy in eV above its own minimum, of F_O–F_i(+1) | of F_O–F_i(0). Brackets mark a point that the curve leaves out, as one charge's electrons are changing their state there or before it, and a dash one that wasn't obtained.", "points": ["-1.42 | -5.65 | 2.617 | (6.446)", "-1.08 | -4.30 | 1.422 | (5.132)", "-0.75 | -2.96 | 0.628 | 3.772", "-0.41 | -1.61 | 0.171 | 2.498", "0.00 | 0.00 | 0.000 | 1.327", "0.25 | 0.99 | 0.055 | 0.785", "0.50 | 1.98 | 0.206 | 0.373", "0.75 | 2.97 | 0.422 | 0.102", "1.00 | 3.96 | (0.604) | 0.000", "1.30 | 5.16 | (0.803) | 0.189", "1.52 | 6.03 | – | 0.644", "1.73 | 6.87 | – | 1.449", "1.93 | 7.66 | – | 2.656"]}, "host_crystal": {"primitive_cell_Å": ["6.6346 0.0248 0.0275", "-1.6479 2.8543 0.0000", "1.6985 0.9806 8.6074"], "supercell_matrix": [[-2, -3, 1], [0, 3, -1], [-1, -3, -1]], "nearest_image_Å": 13.2, "means_over_directions_in_r²SCAN": {"optical_permittivity": 4.05, "static_permittivity": 11.9, "mean_longitudinal_optical_phonon_meV": 70}, "masses_of_one_band_and_valley_in_HSE06": {"electron": {"density_of_states": 0.25, "harmonic_mean": 0.25}, "hole": {"density_of_states": 2.1, "harmonic_mean": 1.7}}}, "notes_on_the_results": {"notes_with_values_in_HSE06_unless_they_name_another_method": ["In r²SCAN an atom ended over 0.25 Å from its start, so the values are for another structure than HSE06's.", "In r²SCAN the level lies outside the gap, so one of the two charges would give up its carrier to a band."]}, "run_times": ["HSE06 relaxation and search for lower electronic states in our DFT code, 3 runs (169 atoms): 25 to 30 s each on one H100.", "HSE06 in our DFT code: both charges' relaxations, the points of both curves, and the searches for lower electronic states (169 atoms): 221 s on one H100.", "HSE06 relaxation of the perfect supercell, and band edges in the primitive cell, in our DFT code (168 atoms): 20 s on one H200.", "HSE06 electron–phonon couplings with the band edges in our DFT code (169 atoms): 156 s on one H100.", "DD-r²SCAN in our DFT code: both charges' relaxations, the points of both curves, and the searches for lower electronic states (169 atoms): 331 s on one H100.", "DD-r²SCAN relaxation of the perfect supercell, and band edges in the primitive cell, in our DFT code (168 atoms): 20 s on one H200.", "HISS in our DFT code: both charges' relaxations, the points of both curves, and the searches for lower electronic states (169 atoms): 355 s on one H100.", "HISS relaxation of the perfect supercell, and band edges in the primitive cell, in our DFT code (168 atoms): 41 s on one H200.", "r²SCAN in our DFT code: both charges' relaxations, the points of both curves, and the searches for lower electronic states (169 atoms): 1,203 s on 32 vCPUs (AMD EPYC 9755).", "r²SCAN relaxation of the perfect supercell, and band edges in the primitive cell, in our DFT code (168 atoms): 36 s on 32 vCPUs (AMD EPYC)."]}